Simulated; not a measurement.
{"film": "amorphous In–Ga–Zn oxide (In:Ga:Zn = 2:2:1)", "defect": "one added Cl", "series": "Added Cl atoms in amorphous In–Ga–Zn oxide (In:Ga:Zn = 2:2:1), from site to site", "method": "Plane-wave PAW DFT in our DFT code, at the one k-point (¼, ¼, ¼) and at the film's own fixed lattice. r²SCAN found the structures, with the middle of a smooth cutoff at 330 eV in the searches and then at 540 eV. HSE06, DD-PBE0 and HISS are single points at those structures, at 510 eV. DD-PBE0 has 1/ε∞ = 0.278 of exact exchange, by the film's calculated ε∞, and HISS is a double range-separated hybrid. An even number of electrons was relaxed without spin, and then tested for a lower magnetic state in r²SCAN, but not in the hybrids. \"HSE06, relaxed\" is no single point, but has each structure converged again in HSE06. At each charge DFT relaxed starting structures about the site. Where a first round of those gave a form of the wanted sort, with an even number of electrons, a learned potential proposed more. The lowest form of that sort was taken, which needn't be the lowest in the cell. Where hops were searched, it then settled, step by step, into any lower minimum that it reaches with its charge kept, either over less than 0.2 eV or, if that minimum is no hop away, by a way no higher than its lowest hop. The film wasn't annealed about it. Only the ion Cl⁻ was searched, between the film's atoms or in the place of an O that it pushes out. The first starts lay within about 3.5 Å of the chosen O, and were followed wherever they relaxed to. A formation energy has the Fermi level at the same method's conduction edge, counts Cl from ½Cl₂ at rest, and has Kumagai and Oba's correction for a charge's images. The edges are from a 2×2×2 mesh through Γ. Electrons that spread over more than a quarter of the atoms are the band's, and give no value. Atoms' charges and spins, lengths and harmonic wavenumbers are r²SCAN's, the last with all but the defect's own atoms held. A free energy adds the ideal gases, those atoms' modes and an O₂'s spin states, less the chosen O's three modes for each O of the film that those atoms include or replace, and no other change in the film's vibrations or edges. To see whether the glass itself had relaxed, each of r²SCAN's forms was undone and relaxed, which can miss a gain. A form one hop away wasn't, and may include one. It's the end of a hop that was recorded, and others may end lower. In, Ga and Zn count as bonded to O, F or N within 2.65, 2.35 and 2.5 Å, and to Cl within 0.35 more. Two anions are bonded within 2.1 Å, or 2.3 with Cl. A metal's count of O leaves out an added O₂. Its bond to O is broken or made if it passes that length by 0.15 Å on both sides. Coordinates are in Å from the middle of the defect's anions, or from the O that has most of a lone hole, as are a form's distances to the chosen site and to other forms. The film's change leaves out any atom that is added or taken out, with its bonds.", "film's_making": "The film is modelled by 8 cubic, periodic and stoichiometric cells of 168 atoms, with no surface and no hydrogen of their own. A learned potential cooled each from a melt, at 10 K/ps from 1,900 to 700 K, at no pressure. r²SCAN relaxed the cells to zero pressure, though a cube keeps a shear stress of about 1 GPa, and aged them: it put a vacancy (neutral, and +2) or a proton at each O, or a hydride beside each metal atom, relaxed, undid that and relaxed again, and kept any form that was over 0.04 eV lower with no O–O or metal–metal bond. A wider search can still find lower ones. A sputtered or ALD film isn't made so, and its structure may differ.", "known_errors": "At 30 sites of ten such defects in three compositions, r²SCAN's search was repeated with up to twice the starts and other random shakes. Of their 55 forms, 51 kept their energy within 0.05 eV. The other four differed by 0.3 to 0.5 eV (20 to 35% of r²SCAN's mean gap), two each way, so a search can miss a lower form. In cells four times as large, relaxed again in r²SCAN at the lower cutoff and with no new search, 55 formation energies moved by 0.13 eV, and 39 levels by 0.12 (root mean squares; both about 9% of that gap). Those of charged added O, of two holes and of two trapped electrons moved by up to 0.5. At the same structures, 16 r²SCAN levels differed in VASP by 0.04 eV, and 47 formation energies by 0.08 (root mean squares; 3 and 6% of that gap).", "lab_check": "No energy or level of this defect in an amorphous film was compared with a measurement, so those and their trends with composition are unchecked. In crystals, the enthalpies of making ZnCl₂, GaCl₃ and InCl₃ from their metals' oxides and Cl₂, with O₂ given off, were compared with measured ones, at 298 K and with r²SCAN's harmonic modes. HSE06's were 0.06 eV off for each Cl (a root mean square; 25% of these small enthalpies), within our bar of 0.2 eV, r²SCAN's 28%, DD-PBE0's 24% and HISS's 9%. HSE06's changes between metals were off by 12% of the measured changes, within our bar of 50%. None has dispersion, which would lower these open crystals, so errors may cancel there. HSE06's gap of amorphous InGaZnO₄ is 21% under measured ones, and DD-PBE0's and HISS's are 8 to 9% over.", "cell": {"atoms": "In28 Ga28 Zn14 O98", "side_Å": 12.84, "film's_density_g/cm³": 5.88}, "site": "cell 3, site 73, an O that was chosen at random, apart from its cell's others", "cell's_gap_eV": {"r²SCAN": 1.36, "HSE06": 2.49, "DD-PBE0": 3.46, "HISS": 3.41, "HSE06, relaxed": 2.51}, "calculated_static_permittivity_in_the_correction": 12.5, "charges": [{"charge": "−1", "starting_structures": "54", "it_is": "a chloride ion", "its_anions": [{"atom": "Cl", "its_metals_(and_how_many_O_each_has)": "In at 2.42 Å (5 O), In at 2.58 Å (5 O), Zn at 2.62 Å (5 O), In at 2.64 Å (5 O)", "Bader_charge_e": -0.64}], "from_the_chosen_site_Å": 7.46, "film's_change": {"furthest_move": "O by 1.05 Å", "move_over_0.5_Å": "3 O and 1 In", "bonds_broken": "3 In–O", "bonds_made": "2 Zn–O"}, "atoms_within_3.5_Å_xyz": "Cl 0.00 0.00 0.00; In 0.70 0.18 2.31; In 1.22 -1.39 -1.80; Zn -1.25 -2.20 0.67; In -0.03 2.04 -1.69; O 0.57 -2.04 1.67; O -1.33 0.99 2.25; O -1.93 1.20 -1.64; O 0.54 0.34 -2.78; O -0.88 -2.25 -1.56; O 1.91 2.14 -0.76; In -2.38 -0.81 -1.92; O 3.02 -0.71 -0.63; O -0.30 3.19 0.22; Ga -1.62 2.59 1.37", "its_own_atoms'_wavenumbers_cm⁻¹": [351, 253, 178], "formation_energy_eV": {"r²SCAN": 0.29, "HSE06": 0.36, "DD-PBE0": -0.12, "HISS": -0.23, "HSE06, relaxed": 0.32}, "of_which_the_images'_correction_in_r²SCAN_eV": 0.12, "to_add_for_a_free_energy_eV": {"against": "1 bar of Cl₂", "100 °C": 0.37}}], "note_on_the_runs": "A run of rough relaxations has up to four, with the time of all and the steps of the longest.", "run_times": ["rough r²SCAN relaxations of a search, in our DFT code, 16 runs (168 to 169 atoms): 97 to 889 s each on 4 vCPUs (AMD EPYC, Intel Xeon).", "relaxations with a learned potential, and not DFT (169 atoms): 8 s on one shared H100.", "r²SCAN relaxation and single point, in our DFT code, 3 runs (168 to 169 atoms): 226 to 371 s each on 8 vCPUs (AMD EPYC, Intel Xeon).", "single points in HSE06, DD-PBE0, HISS, with the search for lower states, in our DFT code (169 atoms): 55 s on one H100.", "HSE06 relaxation and single point, in our DFT code (169 atoms): 23 s on one H100.", "r²SCAN force constants by finite differences, in our DFT code, 2 runs (168 to 169 atoms): 257 to 317 s each on 8 vCPUs (AMD EPYC, Intel Xeon).", "the molecule Cl₂ in each method, with its modes, in our DFT code (2 atoms): 482 s on 8 vCPUs (Intel Xeon).", "rough r²SCAN relaxations of a search, in our DFT code (168 atoms): 45 s on 8 vCPUs (AMD EPYC).", "single points in HSE06, DD-PBE0, HISS, with the search for lower states, in our DFT code (168 atoms): 45 s on one H200.", "HSE06 relaxation and single point, in our DFT code (168 atoms): 24 s on one H200.", "single points in r²SCAN, HSE06, DD-PBE0, HISS, with the search for lower states, in our DFT code (168 atoms): 126 s on one H200.", "single points in HSE06, with the search for lower states, in our DFT code (168 atoms): 35 s on one H200."]}